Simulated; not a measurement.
{"series": "dissociative adsorption, as the crystal changes (reaction: NH₃(g) → NH₂* + H*; face: (001)-2×1; cover of the other sites: none; site: the two atoms of one dimer)", "what_changes": "the crystal", "about": "These values are gathered from the members' own records, and the series may have further members that aren't given here. A pair of members is compared in the methods that have both. The methods disagree on it if two put it in opposite orders, each by more than any stated margin, and it's otherwise too close to tell if one is within that margin. Signs are counted likewise. A percentage is null where the mean size is within the margin. Agreement between methods doesn't show that they're right.", "quantities": [{"quantity": "the barrier from the lowest earlier minimum on the surface to the saddle, in eV", "methods_and_checks": ["Plane-wave PAW DFT on slabs in the DFT code, with no zero-point terms. A learned potential proposed the structures, r²SCAN+rVV10 converged them, and any other method is a single point on those. This sort of step missed our check against measurements. Against 3 measured activation energies of hydrides' and HCl's sticking on Si(001) and Ge(001), with zero-point terms added and the lowest of our mechanisms for each, r²SCAN+rVV10 was off by 0.33 eV on average (98% of their mean size), and too low in each. On the same structures the error was 0.26 eV (77%) in HSE06-D3(BJ), 0.21 eV (62%) in rev-vdW-DF2, 0.19 eV (57%) in RPBE. An apparent activation energy of sticking is only a rough measure of the saddle's energy from the gas. RPBE has no dispersion term, so can put a state that dispersion binds, as it does a large adsorbed molecule, far too high. The methods' agreement is therefore also counted without it."], "members": [{"member": "Ge, at the two atoms of one dimer (bare Ge and bare Ge)", "r²SCAN+rVV10": 1.32, "HSE06-D3(BJ)": 1.44, "rev-vdW-DF2": 1.34, "RPBE": 1.4}, {"member": "Si, at the two atoms of one dimer (bare Si and bare Si)", "r²SCAN+rVV10": 1.0, "HSE06-D3(BJ)": 1.12, "rev-vdW-DF2": 0.96, "RPBE": 0.98}], "agreement": {"margin": 0.03, "all methods but RPBE": {"on_each_member's_sign": {"agree": 2, "disagree": 0}, "on_each_pair's_order": {"agree": 1, "disagree": 0}}, "all methods": {"on_each_member's_sign": {"agree": 2, "disagree": 0}, "on_each_pair's_order": {"agree": 1, "disagree": 0}}, "HSE06-D3(BJ) against r²SCAN+rVV10": {"on_each_member's_sign": {"agree": 2, "disagree": 0}, "on_each_pair's_order": {"agree": 1, "disagree": 0}, "mean_difference": 0.12, "mean_absolute_difference_as_percent_of_the_mean_size": 10.3, "mean_absolute_difference_in_changes_between_members_as_percent_of_their_mean_size": 0.0}, "rev-vdW-DF2 against r²SCAN+rVV10": {"on_each_member's_sign": {"agree": 2, "disagree": 0}, "on_each_pair's_order": {"agree": 1, "disagree": 0}, "mean_difference": -0.01, "mean_absolute_difference_as_percent_of_the_mean_size": 2.6, "mean_absolute_difference_in_changes_between_members_as_percent_of_their_mean_size": 18.8}, "RPBE against r²SCAN+rVV10": {"on_each_member's_sign": {"agree": 2, "disagree": 0}, "on_each_pair's_order": {"agree": 1, "disagree": 0}, "mean_difference": 0.03, "mean_absolute_difference_as_percent_of_the_mean_size": 4.3, "mean_absolute_difference_in_changes_between_members_as_percent_of_their_mean_size": 31.2}}}, {"quantity": "the largest rise on the whole way from the reactants to the products, any desorption included, in eV", "methods_and_checks": ["Plane-wave PAW DFT on slabs in the DFT code, with no zero-point terms. A learned potential proposed the structures, r²SCAN+rVV10 converged them, and any other method is a single point on those. This sort of step missed our check against measurements. Against 3 measured activation energies of hydrides' and HCl's sticking on Si(001) and Ge(001), with zero-point terms added and the lowest of our mechanisms for each, r²SCAN+rVV10 was off by 0.33 eV on average (98% of their mean size), and too low in each. On the same structures the error was 0.26 eV (77%) in HSE06-D3(BJ), 0.21 eV (62%) in rev-vdW-DF2, 0.19 eV (57%) in RPBE. An apparent activation energy of sticking is only a rough measure of the saddle's energy from the gas. RPBE has no dispersion term, so can put a state that dispersion binds, as it does a large adsorbed molecule, far too high. The methods' agreement is therefore also counted without it."], "members": [{"member": "Ge, at the two atoms of one dimer (bare Ge and bare Ge)", "r²SCAN+rVV10": 1.32, "HSE06-D3(BJ)": 1.44, "rev-vdW-DF2": 1.34, "RPBE": 1.4}, {"member": "Si, at the two atoms of one dimer (bare Si and bare Si)", "r²SCAN+rVV10": 1.0, "HSE06-D3(BJ)": 1.12, "rev-vdW-DF2": 0.96, "RPBE": 0.98}], "agreement": {"margin": 0.03, "all methods but RPBE": {"on_each_member's_sign": {"agree": 2, "disagree": 0}, "on_each_pair's_order": {"agree": 1, "disagree": 0}}, "all methods": {"on_each_member's_sign": {"agree": 2, "disagree": 0}, "on_each_pair's_order": {"agree": 1, "disagree": 0}}, "HSE06-D3(BJ) against r²SCAN+rVV10": {"on_each_member's_sign": {"agree": 2, "disagree": 0}, "on_each_pair's_order": {"agree": 1, "disagree": 0}, "mean_difference": 0.12, "mean_absolute_difference_as_percent_of_the_mean_size": 10.3, "mean_absolute_difference_in_changes_between_members_as_percent_of_their_mean_size": 0.0}, "rev-vdW-DF2 against r²SCAN+rVV10": {"on_each_member's_sign": {"agree": 2, "disagree": 0}, "on_each_pair's_order": {"agree": 1, "disagree": 0}, "mean_difference": -0.01, "mean_absolute_difference_as_percent_of_the_mean_size": 2.6, "mean_absolute_difference_in_changes_between_members_as_percent_of_their_mean_size": 18.8}, "RPBE against r²SCAN+rVV10": {"on_each_member's_sign": {"agree": 2, "disagree": 0}, "on_each_pair's_order": {"agree": 1, "disagree": 0}, "mean_difference": 0.03, "mean_absolute_difference_as_percent_of_the_mean_size": 4.3, "mean_absolute_difference_in_changes_between_members_as_percent_of_their_mean_size": 31.2}}}, {"quantity": "the saddle's energy from the gas, in eV", "methods_and_checks": ["Plane-wave PAW DFT on slabs in the DFT code, with no zero-point terms. A learned potential proposed the structures, r²SCAN+rVV10 converged them, and any other method is a single point on those. This sort of step missed our check against measurements. Against 3 measured activation energies of hydrides' and HCl's sticking on Si(001) and Ge(001), with zero-point terms added and the lowest of our mechanisms for each, r²SCAN+rVV10 was off by 0.33 eV on average (98% of their mean size), and too low in each. On the same structures the error was 0.26 eV (77%) in HSE06-D3(BJ), 0.21 eV (62%) in rev-vdW-DF2, 0.19 eV (57%) in RPBE. An apparent activation energy of sticking is only a rough measure of the saddle's energy from the gas. RPBE has no dispersion term, so can put a state that dispersion binds, as it does a large adsorbed molecule, far too high. The methods' agreement is therefore also counted without it."], "members": [{"member": "Ge, at the two atoms of one dimer (bare Ge and bare Ge)", "r²SCAN+rVV10": 0.12, "HSE06-D3(BJ)": 0.28, "rev-vdW-DF2": 0.36, "RPBE": 0.77}, {"member": "Si, at the two atoms of one dimer (bare Si and bare Si)", "r²SCAN+rVV10": -0.66, "HSE06-D3(BJ)": -0.53, "rev-vdW-DF2": -0.52, "RPBE": -0.11}], "agreement": {"margin": 0.03, "all methods but RPBE": {"on_each_member's_sign": {"agree": 2, "disagree": 0}, "on_each_pair's_order": {"agree": 1, "disagree": 0}}, "all methods": {"on_each_member's_sign": {"agree": 2, "disagree": 0}, "on_each_pair's_order": {"agree": 1, "disagree": 0}}, "HSE06-D3(BJ) against r²SCAN+rVV10": {"on_each_member's_sign": {"agree": 2, "disagree": 0}, "on_each_pair's_order": {"agree": 1, "disagree": 0}, "mean_difference": 0.145, "mean_absolute_difference_as_percent_of_the_mean_size": 37.2, "mean_absolute_difference_in_changes_between_members_as_percent_of_their_mean_size": 3.8}, "rev-vdW-DF2 against r²SCAN+rVV10": {"on_each_member's_sign": {"agree": 2, "disagree": 0}, "on_each_pair's_order": {"agree": 1, "disagree": 0}, "mean_difference": 0.19, "mean_absolute_difference_as_percent_of_the_mean_size": 48.7, "mean_absolute_difference_in_changes_between_members_as_percent_of_their_mean_size": 12.8}, "RPBE against r²SCAN+rVV10": {"on_each_member's_sign": {"agree": 2, "disagree": 0}, "on_each_pair's_order": {"agree": 1, "disagree": 0}, "mean_difference": 0.6, "mean_absolute_difference_as_percent_of_the_mean_size": 153.8, "mean_absolute_difference_in_changes_between_members_as_percent_of_their_mean_size": 12.8}}}, {"quantity": "the adsorption energy, in eV", "methods_and_checks": ["Plane-wave PAW DFT on slabs in the DFT code, with no zero-point terms. A learned potential proposed the structures, r²SCAN+rVV10 converged them, and any other method is a single point on those. This sort of step missed our check against measurements. Against 3 measured activation energies of hydrides' and HCl's sticking on Si(001) and Ge(001), with zero-point terms added and the lowest of our mechanisms for each, r²SCAN+rVV10 was off by 0.33 eV on average (98% of their mean size), and too low in each. On the same structures the error was 0.26 eV (77%) in HSE06-D3(BJ), 0.21 eV (62%) in rev-vdW-DF2, 0.19 eV (57%) in RPBE. An apparent activation energy of sticking is only a rough measure of the saddle's energy from the gas. RPBE has no dispersion term, so can put a state that dispersion binds, as it does a large adsorbed molecule, far too high. The methods' agreement is therefore also counted without it."], "members": [{"member": "Ge, at the two atoms of one dimer (bare Ge and bare Ge)", "r²SCAN+rVV10": -1.2, "HSE06-D3(BJ)": -1.16, "rev-vdW-DF2": -0.98, "RPBE": -0.63}, {"member": "Si, at the two atoms of one dimer (bare Si and bare Si)", "r²SCAN+rVV10": -1.66, "HSE06-D3(BJ)": -1.65, "rev-vdW-DF2": -1.48, "RPBE": -1.09}], "agreement": {"margin": 0.03, "all methods but RPBE": {"on_each_member's_sign": {"agree": 2, "disagree": 0}, "on_each_pair's_order": {"agree": 1, "disagree": 0}}, "all methods": {"on_each_member's_sign": {"agree": 2, "disagree": 0}, "on_each_pair's_order": {"agree": 1, "disagree": 0}}, "HSE06-D3(BJ) against r²SCAN+rVV10": {"on_each_member's_sign": {"agree": 2, "disagree": 0}, "on_each_pair's_order": {"agree": 1, "disagree": 0}, "mean_difference": 0.025, "mean_absolute_difference_as_percent_of_the_mean_size": 1.7, "mean_absolute_difference_in_changes_between_members_as_percent_of_their_mean_size": 6.5}, "rev-vdW-DF2 against r²SCAN+rVV10": {"on_each_member's_sign": {"agree": 2, "disagree": 0}, "on_each_pair's_order": {"agree": 1, "disagree": 0}, "mean_difference": 0.2, "mean_absolute_difference_as_percent_of_the_mean_size": 14.0, "mean_absolute_difference_in_changes_between_members_as_percent_of_their_mean_size": 8.7}, "RPBE against r²SCAN+rVV10": {"on_each_member's_sign": {"agree": 2, "disagree": 0}, "on_each_pair's_order": {"agree": 1, "disagree": 0}, "mean_difference": 0.57, "mean_absolute_difference_as_percent_of_the_mean_size": 39.9, "mean_absolute_difference_in_changes_between_members_as_percent_of_their_mean_size": 0.0}}}, {"quantity": "the reaction energy, in eV", "methods_and_checks": ["Plane-wave PAW DFT on slabs in the DFT code, with no zero-point terms. A learned potential proposed the structures, r²SCAN+rVV10 converged them, and any other method is a single point on those. This sort of step missed our check against measurements. Against 3 measured activation energies of hydrides' and HCl's sticking on Si(001) and Ge(001), with zero-point terms added and the lowest of our mechanisms for each, r²SCAN+rVV10 was off by 0.33 eV on average (98% of their mean size), and too low in each. On the same structures the error was 0.26 eV (77%) in HSE06-D3(BJ), 0.21 eV (62%) in rev-vdW-DF2, 0.19 eV (57%) in RPBE. An apparent activation energy of sticking is only a rough measure of the saddle's energy from the gas. RPBE has no dispersion term, so can put a state that dispersion binds, as it does a large adsorbed molecule, far too high. The methods' agreement is therefore also counted without it."], "members": [{"member": "Ge, at the two atoms of one dimer (bare Ge and bare Ge)", "r²SCAN+rVV10": -1.01, "HSE06-D3(BJ)": -0.91, "rev-vdW-DF2": -0.63, "RPBE": -0.31}, {"member": "Si, at the two atoms of one dimer (bare Si and bare Si)", "r²SCAN+rVV10": -2.37, "HSE06-D3(BJ)": -2.25, "rev-vdW-DF2": -2.1, "RPBE": -1.71}], "agreement": {"margin": 0.03, "all methods but RPBE": {"on_each_member's_sign": {"agree": 2, "disagree": 0}, "on_each_pair's_order": {"agree": 1, "disagree": 0}}, "all methods": {"on_each_member's_sign": {"agree": 2, "disagree": 0}, "on_each_pair's_order": {"agree": 1, "disagree": 0}}, "HSE06-D3(BJ) against r²SCAN+rVV10": {"on_each_member's_sign": {"agree": 2, "disagree": 0}, "on_each_pair's_order": {"agree": 1, "disagree": 0}, "mean_difference": 0.11, "mean_absolute_difference_as_percent_of_the_mean_size": 6.5, "mean_absolute_difference_in_changes_between_members_as_percent_of_their_mean_size": 1.5}, "rev-vdW-DF2 against r²SCAN+rVV10": {"on_each_member's_sign": {"agree": 2, "disagree": 0}, "on_each_pair's_order": {"agree": 1, "disagree": 0}, "mean_difference": 0.325, "mean_absolute_difference_as_percent_of_the_mean_size": 19.2, "mean_absolute_difference_in_changes_between_members_as_percent_of_their_mean_size": 8.1}, "RPBE against r²SCAN+rVV10": {"on_each_member's_sign": {"agree": 2, "disagree": 0}, "on_each_pair's_order": {"agree": 1, "disagree": 0}, "mean_difference": 0.68, "mean_absolute_difference_as_percent_of_the_mean_size": 40.2, "mean_absolute_difference_in_changes_between_members_as_percent_of_their_mean_size": 2.9}}}]}